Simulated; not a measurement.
{"formula": "MnRuIr6", "space_group": "P-6m2", "property": "magnetic ground state among collinear orders", "method": {"name": "r²SCAN", "program": "dft", "known_error": "On metals of V to Ni other than oxides and halides in our tests, it told rightly whether a magnet has a net moment or is an antiferromagnet in 82 of 96, made strong magnets' net moments 14% too large on average, and gave moments to 13 of 22 that have no magnetic order. Its competing phases and elements may have used any of our builds. Put on one zero, their energies agreed within 0.13 meV per atom in nine of ten, but about one magnetic run in fifty ended in another state."}, "notes": ["The moments are spins alone, and a site's is that within a sphere whose radius is about 0.4 of its atom's shortest bond.", "A label such as Ir2 counts that element's sites, in the structure's order.", "The values with spin–orbit coupling rest on a further run, with no atom moved and the spins started along c. All the others leave it out.", "Plain r²SCAN's moments in the antiferromagnetic metals that we tested were about right where the measured ones are large, but 1 to 2 μB too high where those are about 2 μB or less. Plain r²SCAN also gives moments, small or large, to many metals that have no magnetic order."], "caution": "Some of these results are doubtful; see the notes after them.", "structure": {"cell": {"a": 5.45, "c": 4.354}, "sites": [["Mn", "1a", 0, 0, 0], ["Ru", "1d", "1/3", "2/3", 0.5], ["Ir", "3j", 0.4979, 0.5021, 0], ["Ir", "3k", 0.8332, 0.1668, 0.5]], "relaxed_in": "r²SCAN", "starting_structure": "a calculated one from the Open Quantum Materials Database"}, "values": {"magnetic_order": "antiferromagnetic", "kind_of_order_is_decided_in_this_method": true, "net_moment_μB_per_formula_unit": 0.0, "site_moments_μB": {"Mn": [3.53, -3.53], "Ru": [0.05, -0.05], "Ir2": [0.05, -0.05]}, "with_spin_orbit": {"sizes_of_spin_moments_μB": {"Mn": 3.51}}, "without_it_on_the_same_k_points": {"sizes_of_spin_moments_μB": {"Mn": 3.51}}, "list_of_orders": [{"order": "the ground state's order (spins opposed in none of the Mn–Mn pairs at 4.35 Å and 2/3 at 5.45 Å)", "energy_meV_per_magnetic_atom": -79}, {"order": "parallel spins", "energy_meV_per_magnetic_atom": 0}, {"order": "spins opposed in all of the Mn–Mn pairs at 4.35 Å and none at 5.45 Å", "energy_meV_per_magnetic_atom": 34}, {"order": "spins opposed in all of the Mn–Mn pairs at 4.35 Å and 2/3 at 5.45 Å", "energy_meV_per_magnetic_atom": 43}]}, "ground_state": {"method": "r²SCAN", "program": "dft", "energy_above_hull_meV_per_atom": 19}, "notes_on_the_results": {"notes": ["By their coarse meshes of k-points, the list's energies can be several meV off.", "Spins are parallel out to 4.35 Å, and opposed in 2/3 of the Mn–Mn pairs at 5.45 Å and in 2/3 at 6.98 Å. The spins form alternating (100) layers, 4.7 Å apart.", "This is the lowest state found from four collinear starts. The list's distances and energies, per Mn, are from rougher runs with fewer k-points, on the structure relaxed from parallel spins. With the two compared states relaxed and with the full k-points, this state lies 75 meV per Mn below parallel spins.", "By our own fit to the orders' energies, the couplings compete. So a non-collinear order, which this search leaves out, is likely to be lower."]}}